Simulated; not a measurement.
{"material": "amorphous Ti₇₀Nb₃₀ oxide", "family": "optical oxide films and glasses", "design": {"base": "Ti", "second": "Nb", "second_percent": 30, "third": null, "third_percent": 0, "fourth": null, "fourth_percent": 0}, "nominal_atomic_percent": {"Nb": 9.52, "O": 68.25, "Ti": 22.22}, "method": "One cell of this glass, which learned potentials quenched from the melt and DFT then relaxed. One cell's values scatter about the glass's. Springs kept the hot anions from pairing. So fast a quench leaves more disorder than a real glass has, and the composition may really crystallise or unmix. VASP then calculated the cells in r²SCAN+rVV10 at one k-point, without spin. A learned potential proposes how the ions follow a strain or a field, and directions in which it slides are pinned. That can leave one cell's modulus a fifth too high. The moduli are Voigt's averages, an upper bound. Neighbours are counted within 1.32 times the cation's usual distance to its three nearest anions, and their means are over the cations. The mean bond length averages each kind of bond's median. The formation energy is from the elements' crystals and molecules, with no correction. The electrons' responses are plain r²SCAN's. The spectrum is of independent electrons on a finer mesh, with the empty bands raised by HSE06's shift. Tauc's line is fitted where α is 30,000 to 200,000 per cm, and no gap is given where it ends well below the cells' lowest transitions. The index is at 633 nm, from ε∞ in a finite field, with that spectrum's dispersion.", "check_against_measurements": {"summary": "Against measurements on dense films and bulk glasses of oxides and oxynitrides, this method's mean error, and its root-mean-square error in a change, were: density 1% low and 5% (45 cases); Young's modulus 18% low and 21% (29 cases); index 1% high and 3% (34 cases); dielectric constant κ 3% low and 37% (76 cases); Tauc gap 13% low and 23% (31 cases, and 1 with no value). Over amorphous materials of all sorts, they were 1% high and 2% for 50 bond lengths, and 1% high and 13% for 53 coordination numbers. No formation energy or thermal conductivity was compared.", "properties": {"density": {"bar": "met", "least_change_taken_as_resolved": "12%"}, "Young's modulus": {"bar": "missed, with an error in a change of 21% (23% among films), against a bar of 11% and 64% for predicting no change", "least_change_taken_as_resolved": "26%"}, "refractive index": {"bar": "missed, with an error in a change of 4.1% among films, against a bar of 3.5% and 19% for predicting no change", "least_change_taken_as_resolved": "7%"}, "dielectric constant κ": {"bar": "missed, with an error in a change of 37% (45% among films), against a bar of 15% and 90% for predicting no change", "least_change_taken_as_resolved": "57%"}, "Tauc gap": {"bar": "missed, with an error in a change of 23%, against a bar of 9% and 39% for predicting no change", "least_change_taken_as_resolved": "26%"}, "mean bond length": {"bar": "missed, with an error in a change of 2.7% among films, against a bar of 2% and 22% for predicting no change", "least_change_taken_as_resolved": "4%"}, "mean coordination number": {"bar": "missed, with an error in a change of 13% (15% among films), against a bar of 10% and 69% for predicting no change", "least_change_taken_as_resolved": "17%"}}}, "atoms_in_the_cell": {"Nb": 10, "O": 71, "Ti": 23}, "density_g_per_cm3": 4.064, "youngs_modulus_gpa": 101.701, "mean_coordination": 5.576, "mean_bond_length_angstrom": 1.94, "formation_energy_ev_per_atom": -3.147, "bulk_modulus_gpa": 71.904, "shear_modulus_gpa": 40.221, "failures": [], "structure_from_the_learned_potential": {"cubic_cell_side_angstrom": 10.885, "positions_angstrom": {"Nb": [[2.899, 6.547, 3.195], [9.318, 9.619, 0.802], [3.522, 1.581, 5.907], [8.179, 6.333, 0.419], [7.85, 0.781, 6.399], [9.906, 3.751, 5.807], [2.751, 2.181, 9.028], [0.775, 10.615, 9.227], [3.718, 0.476, 1.622], [9.703, 1.61, 3.188]], "O": [[10.416, 7.095, 3.6], [1.445, 5.325, 3.727], [4.148, 10.463, 6.097], [0.496, 6.463, 8.499], [3.554, 5.725, 5.079], [9.317, 7.884, 0.078], [10.815, 9.32, 1.909], [1.46, 3.828, 9.749], [9.127, 10.415, 6.441], [6.809, 1.922, 10.378], [5.41, 10.406, 9.669], [9.228, 5.049, 4.503], [2.197, 2.659, 7.329], [0.208, 0.848, 7.833], [4.31, 1.443, 7.745], [9.133, 4.066, 7.494], [4.902, 1.721, 4.609], [7.176, 6.879, 4.453], [4.794, 6.552, 2.973], [8.626, 0.046, 2.208], [8.766, 8.899, 4.15], [5.527, 10.646, 1.45], [5.782, 9.275, 3.803], [2.822, 8.225, 3.99], [6.422, 3.739, 8.77], [9.611, 7.113, 6.411], [5.56, 3.049, 1.577], [7.284, 2.716, 5.861], [10.558, 0.096, 4.088], [5.126, 5.064, 0.146], [0.464, 9.043, 5.377], [6.064, 5.352, 6.409], [0.26, 9.385, 7.753], [9.635, 3.034, 10.217], [4.001, 3.649, 9.214], [2.902, 6.593, 10.094], [10.547, 1.738, 1.578], [2.017, 7.207, 1.644], [2.509, 2.964, 4.652], [7.018, 5.686, 1.737], [6.486, 10.821, 7.457], [1.841, 0.622, 5.725], [8.085, 2.552, 3.174], [4.04, 1.71, 10.726], [1.269, 8.843, 10.003], [3.952, 8.651, 8.156], [7.317, 0.496, 4.535], [3.568, 10.69, 3.362], [7.466, 8.829, 1.654], [0.654, 4.434, 6.183], [8.226, 1.607, 8.233], [10.166, 10.692, 10.4], [7.729, 10.086, 10.366], [1.292, 1.469, 10.247], [4.437, 8.287, 0.257], [2.694, 10.112, 0.851], [2.081, 7.519, 6.563], [5.039, 6.29, 8.435], [4.24, 3.527, 6.352], [4.847, 7.788, 5.706], [3.433, 4.61, 2.333], [6.63, 7.444, 10.488], [2.707, 0.077, 8.829], [9.593, 5.591, 1.548], [9.758, 1.87, 5.653], [2.56, 1.976, 2.057], [8.233, 5.155, 9.945], [10.728, 3.266, 3.711], [2.949, 5.361, 7.566], [5.918, 4.344, 3.924], [0.772, 4.108, 1.551]], "Ti": [[4.171, 9.39, 4.563], [6.109, 9.29, 0.323], [8.314, 3.447, 8.987], [5.443, 4.798, 2.123], [5.13, 4.468, 7.727], [5.327, 3.041, 10.608], [1.859, 5.483, 9.062], [8.935, 6.959, 4.781], [10.598, 9.067, 3.733], [2.575, 4.382, 5.865], [6.532, 2.578, 4.275], [7.397, 9.859, 3.298], [2.084, 3.502, 2.833], [0.275, 2.867, 0.179], [2.496, 8.267, 0.241], [0.363, 7.71, 7.088], [7.048, 0.496, 9.308], [4.932, 6.648, 10.2], [5.63, 6.111, 4.861], [10.553, 5.146, 2.966], [4.438, 10.386, 8.063], [0.176, 10.846, 6.136], [3.778, 7.204, 7.059]]}}, "structure_relaxed_by_dft": {"cubic_cell_side_angstrom": 10.896, "positions_angstrom": {"Nb": [[2.886, 6.546, 3.192], [9.33, 9.647, 0.819], [3.516, 1.589, 5.916], [8.188, 6.335, 0.422], [7.86, 0.778, 6.403], [9.914, 3.757, 5.807], [2.752, 2.19, 9.044], [0.789, 10.611, 9.247], [3.706, 0.47, 1.622], [9.7, 1.611, 3.211]], "O": [[10.422, 7.093, 3.578], [1.435, 5.328, 3.737], [4.147, 10.484, 6.116], [0.537, 6.44, 8.494], [3.559, 5.719, 5.046], [9.315, 7.891, 0.122], [10.84, 9.339, 1.905], [1.483, 3.818, 9.786], [9.149, 10.425, 6.446], [6.813, 1.948, 10.389], [5.429, 10.408, 9.684], [9.239, 5.055, 4.508], [2.18, 2.645, 7.346], [0.208, 0.833, 7.841], [4.333, 1.464, 7.756], [9.119, 4.059, 7.484], [4.907, 1.723, 4.613], [7.19, 6.908, 4.47], [4.797, 6.573, 2.969], [8.623, 0.032, 2.232], [8.797, 8.906, 4.158], [5.501, 10.656, 1.447], [5.763, 9.279, 3.796], [2.824, 8.228, 3.983], [6.434, 3.729, 8.733], [9.651, 7.12, 6.406], [5.536, 3.062, 1.586], [7.269, 2.704, 5.87], [10.575, 0.088, 4.094], [5.121, 5.084, 0.146], [0.492, 9.045, 5.376], [6.038, 5.363, 6.393], [0.307, 9.392, 7.752], [9.672, 3.026, 10.194], [4.002, 3.666, 9.232], [2.923, 6.613, 10.064], [10.528, 1.74, 1.587], [2.03, 7.183, 1.618], [2.51, 2.979, 4.658], [7.006, 5.726, 1.747], [6.493, 10.833, 7.478], [1.848, 0.63, 5.724], [8.082, 2.545, 3.191], [4.043, 1.7, 10.728], [1.269, 8.833, 9.99], [3.964, 8.677, 8.209], [7.332, 0.466, 4.552], [3.558, 10.722, 3.379], [7.466, 8.849, 1.665], [0.654, 4.446, 6.189], [8.243, 1.596, 8.249], [10.178, 10.693, 10.404], [7.736, 10.12, 10.407], [1.296, 1.452, 10.262], [4.438, 8.294, 0.26], [2.689, 10.112, 0.841], [2.109, 7.512, 6.572], [5.066, 6.291, 8.447], [4.228, 3.525, 6.347], [4.843, 7.802, 5.726], [3.426, 4.623, 2.338], [6.639, 7.473, 10.505], [2.722, 0.086, 8.831], [9.572, 5.555, 1.542], [9.745, 1.873, 5.645], [2.55, 1.983, 2.033], [8.211, 5.135, 9.969], [10.732, 3.268, 3.728], [2.996, 5.364, 7.564], [5.916, 4.37, 3.92], [0.775, 4.108, 1.562]], "Ti": [[4.16, 9.416, 4.567], [6.115, 9.301, 0.324], [8.316, 3.436, 8.989], [5.433, 4.835, 2.124], [5.134, 4.466, 7.717], [5.316, 3.042, 10.639], [1.899, 5.465, 9.067], [8.959, 6.971, 4.785], [10.634, 9.08, 3.738], [2.574, 4.415, 5.861], [6.514, 2.613, 4.282], [7.407, 9.842, 3.323], [2.086, 3.497, 2.836], [0.285, 2.854, 0.184], [2.498, 8.265, 0.224], [0.396, 7.711, 7.1], [7.061, 0.511, 9.329], [4.951, 6.669, 10.205], [5.628, 6.162, 4.854], [10.56, 5.148, 2.958], [4.458, 10.43, 8.071], [0.185, 10.843, 6.152], [3.808, 7.247, 7.121]]}}, "run_times": ["melt and quench on the learned potential PET-MAD-S 1.6, 6 runs (101 to 104 atoms): 8,950 to 13,289 s each on 4 vCPUs (AMD EPYC).", "r²SCAN+rVV10 relaxation in VASP, 6 runs (101 to 104 atoms): 556 to 5,742 s each on 16 vCPUs (AMD EPYC, Intel Xeon).", "r²SCAN response to a field in VASP, 4 runs (101 to 104 atoms): 2,069 to 2,973 s each on 16 vCPUs (AMD EPYC, Intel Xeon).", "r²SCAN+rVV10 force constants in VASP, 4 runs (101 to 104 atoms): 619 to 1,450 s each on 16 vCPUs (AMD EPYC, Intel Xeon).", "r²SCAN+rVV10 elastic constants in VASP, 6 runs (101 to 104 atoms): 1,259 to 3,714 s each on 16 vCPUs (AMD EPYC, Intel Xeon).", "HSE06 levels in VASP, 4 runs (101 to 104 atoms): 225 to 266 s each on 16 vCPUs (AMD EPYC, Intel Xeon).", "r²SCAN optical spectrum in VASP, 4 runs (101 to 104 atoms): 647 to 1,047 s each on 16 vCPUs (AMD EPYC, Intel Xeon)."]}